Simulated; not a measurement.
{"formula": "ScCu2Zn", "space_group": "P6_3/mmc", "property": "electric field gradients and quadrupole couplings", "method": {"name": "r²SCAN", "program": "dft", "known_error": "In our tests on 74 crystals, 83 quadrupole couplings of various elements lay typically 10% from the measured ones, and within 25% four times in five, though small ones can be far off."}, "notes": ["The gradients are for atoms at rest. Vzz is the tensor's principal value of largest size. A coupling is the size of eQVzz/h, for the isotope's tabulated quadrupole moment Q (Stone, IAEA, INDC(NDS)-0833, 2021)."], "caution": "Some of these results are doubtful; see the notes after them.", "values": {"sites": {"Sc": {"Vzz_1e21_V_per_m2": -1.82, "asymmetry": 0.0, "isotope": "45Sc", "quadrupole_coupling_size_MHz": 9.66, "highest_NQR_line_MHz": 2.07}, "Cu": {"Vzz_1e21_V_per_m2": -0.5, "asymmetry": 0.0, "Vzz_axis": "along c (along its bonds to Cu and Sc)", "isotope": "63Cu", "quadrupole_coupling_size_MHz": 2.67, "highest_NQR_line_MHz": 1.33}, "Zn": {"Vzz_1e21_V_per_m2": 8.79, "asymmetry": 0.0, "isotope": "67Zn", "quadrupole_coupling_size_MHz": 25.9, "highest_NQR_line_MHz": 7.78}}}, "structure": {"cell": {"a": 4.171, "c": 7.995}, "sites": [["Sc", "2c", "1/3", "2/3", 0.25], ["Cu", "4f", "1/3", "2/3", 0.5851], ["Zn", "2a", 0, 0, 0]], "relaxed_in": "r²SCAN", "starting_structure": "a calculated one from the Open Quantum Materials Database"}, "ground_state": {"method": "r²SCAN", "program": "dft", "energy_above_hull_meV_per_atom": 6, "magnetic_order": "none"}, "notes_on_the_results": {"notes": ["At Cu, a coarser mesh of k-points changes the gradient by 7%.", "By Löwdin's projections, Cu's d orbitals hold 9.73 electrons, and dxy + dx²−y² − (dxz + dyz)/2 − dz² is +0.01, with z along the axis of Vzz. These counts move charge from anions to cations, so they compare only between sites with like neighbours, and to about 0.03 electron. A positive imbalance makes Vzz more positive, but uneven p orbitals, which aren't counted, often outweigh it.", "At Sc and Zn, a coarser mesh of k-points may change the gradient by up to a quarter, or by 0.04 × 10²¹ V/m² where it is small."]}, "run_times": {"this_property": ["r²SCAN single point with electric field gradients (8 atoms, 4,400 k-points): 21 s on 16 vCPUs (AMD EPYC).", "r²SCAN single point with electric field gradients (8 atoms, 1,800 k-points): 25 s on 4 vCPUs (AMD EPYC).", "r²SCAN single point (8 atoms, 1,008 k-points): 25 s on 4 vCPUs (AMD EPYC).", "Together these used 8.9 vCPU-minutes."]}}